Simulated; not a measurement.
{"defect": "a vacancy of As", "place": "6.5 Å into the GaAs from interface 1, the upper As-terminated (001) face of GaAs under Al₂O₃", "stack": "Al₂O₃ on As-terminated GaAs(001)", "series": ["the As vacancy in a stack of Al₂O₃ on As-terminated GaAs(001), by its depth at interface 1, the upper As-terminated (001) face of GaAs under Al₂O₃"], "model": "The clean cell has 242 atoms and is 11.3 × 11.3 Å in the plane. It repeats 19 Å of GaAs and 12 Å of amorphous Al₂O₃, with no vacuum. The cell is a periodic stack of 19 Å of GaAs(001), at its own r²SCAN lattice in the plane, and 12 Å of amorphous Al₂O₃, of about 3.1 g/cm³. The channel's two faces have 12 As–Al and 4 As–H bonds, and 4 As–As between their own atoms. The film has just enough oxygen to close every shell. The learned potentials NEP89 and PET-MAD melted the film and cooled it over about 110 ps, with restraints that kept the faces' chosen bonds, the layers and a small dipole, and kept it from crystallising. It was chosen from several such quenches for a clean gap and a weak field in the channel, in r²SCAN. r²SCAN made and undid 24 defects in it, to let it settle, and relaxed its atoms and its period. A real interface has many local structures, and this is only one model. Its faces' As was allowed to bond to the film's metal but not to O, which sets a large dipole. Eight As atoms there are threefold. In HSE06 the film's bands, and probably its defects' levels with them, lie 1.0 eV lower against the channel than on a cation-terminated (001) face, and the barrier for electrons is 0.4 eV in place of 1.4. Measured barriers are nearer the latter.", "method": "Plane-wave PAW DFT in our DFT code, with waves that fade out about a cutoff of 510 eV and end at 561, the one k-point (¼, ¼, ¼) and 0.01 eV of Gaussian smearing. The meta-GGA r²SCAN and the screened hybrid HSE06 each relaxed all the atoms, at a fixed lattice. The learned potential PET-MAD, which knows no charge, relaxed 72 starts near this site and proposed 32 forms. Rough neutral single points, and then the relaxed states' orbitals, suggested which charges could be stable with the Fermi level between about -0.2 and 1.5 eV on HSE06's scale below. No charge past ±4 was tried, nor past ±2 in a cell that differs from the clean one only by an O atom or an added H. r²SCAN relaxed the likeliest forms, and some that were built by rule, with the charge +3, +2, +1, 0, −1, −2, −3 or −4. In each charge that it held, it also relaxed any new form among the lowest two that another learned potential found from those forms and 32 or more distortions. That search had two rounds, whose starts and forms are counted together, repeats included. The second had more and other distortions, and handed up to twice as many forms to r²SCAN. HSE06 relaxed the lowest of them and further starts, with the charge +3, +2, +1, 0, −1, −2 or −3. Each charge's lowest state was then solved again, in every functional, with a free spin and a search for lower electronic states. A charge counts only if it stays at the defect. Its periodic images are removed by this study's own solution of Komsa and Pasquarello's model, with a Gaussian charge and a fitted dipole between layers of calculated permittivity, lined up at the far atoms. As a check, HSE06 relaxed each state again in a cell of twice the area, without that search. A layer's band edges are calculated apart, in the same functional on a k-mesh, and lined up by the potential at its inner atoms. They are the bulk material's, and lack a thin layer's confinement, though a monolayer's are those of the lone sheet. A crystal's have r²SCAN's shift from spin–orbit coupling, which nothing else has, and a glass's lie in the tails of its bands. No energy has vibrations or temperature.", "known_errors": "Against 10 measured levels of dangling bonds at Si and SiC under SiO₂, HSE06 was 0.58 eV off on average (28% of the gap). That failed our check, as it did no better between like cases than predicting no change. On Si its +1/0 levels were on average 0.31 eV too low (28%), and its 0/−1 levels 0.13 eV too high (12%). On SiC those of a C adatom over a second-layer C, which may not be the measured centre, were 2.01 eV too high (62%). Against 46 measured levels of main-group defects in bulk crystals, placed in the middle of such stacks' channels, HSE06 gave a value for 43, and was 0.13 eV off on average (7% of the gap). That missed our marks, but beat predicting no change between like cases. Against 24 measured levels of transition metals placed likewise, HSE06 was 0.18 eV off on average (13% of the gap). That passed our check. Against 9 measured levels in insulators, which are less surely assigned, HSE06 gave a value for 7, and was 0.54 eV off on average (8% of the insulator's calculated gap), mostly too low. That missed our marks, but beat predicting no change between like cases. Against 36 measured valence offsets at insulators, HSE06 was 0.73 eV off on average (36% of their size), mostly too low. That missed our marks, but beat predicting no change between like cases. HSE06's isotropic hyperfine couplings were a median of 22% from 9 measured ones. That missed our marks, but beat predicting no change between like cases. This stack's HSE06 barrier for holes from GaAs into amorphous Al₂O₃, as a mean over its interfaces, is 1.01 eV (36%) over the median of 3 laboratories' measurements, which span 0.7 eV. This stack's HSE06 barrier for electrons from the valence edge of GaAs into amorphous Al₂O₃, as a mean over its interfaces, is 1.87 eV (54%) under the median of 2 laboratories' measurements. A 4×4 k-mesh moved r²SCAN's formation energies of seven defects by up to 0.03 eV (about 1%) in a stack on Si that is 12 Å wide, and a Si vacancy's by 0.18 eV (about 5%) in one of 11 Å. The search for forms had one round unless the method says two, and it can miss a lower one, above all in a glass. After one round, a harder search put some charge over 0.1 eV lower in r²SCAN in 18 of 70 random defects, by 0.55 eV on average (19% of those formation energies) and up to 1.3. After two, a third round did so in 8 of 50 others, by 0.47 eV on average (23% of those formation energies) and up to 1.0. A state with fewer than two unpaired electrons had our DFT code's light search for lower electronic states, and its standard one lowered none of 180 such states. In 139 defects, VASP's r²SCAN levels on the same structures differed by 0.02 eV on average (0.8% of the first layer's HSE06 gap).", "notes": ["In HSE06's charge −2 and −3 a neighbouring Ga has moved into the vacant site and left its own, which makes another defect. So a level between such a charge and another joins two different defects.", "A cell of twice the area moves HSE06's energy of charge −1 by +0.29 eV, −2 by +0.16 eV and −3 by +0.35 eV, so the values aren't converged to better than that.", "At a level outside the gap of GaAs, one of the two charges would in time give its carrier to those bands. It stays at the defect here, since this thin cell's gap is wider or its own atoms hold it."], "conventions": "Edges, levels and orbitals count from each functional's own valence edge of GaAs, where that layer comes nearest to the defect. A formation energy has the Fermi level there, and exchanges atoms with grey As. A solid element has its r²SCAN structure, with rVV10 for As, a dense k-mesh, and no spin unless it's Cr, Mn, Fe, Co or Ni. Atoms keep their numbers in the clean stack. The near atoms' places count from the defect's centre, with z across the layers. Each is at its periodic image nearest that, so a bond may cross the cell's edge. An IAO charge is an atom's charge in our DFT code's intrinsic atomic orbitals. A distortion includes any shift of whole layers against each other, which so small a cell can exaggerate.", "the_site_in_the_clean_stack_in_HSE06": {"atoms": [{"atom": "As71", "bonds_angstrom": ["Ga 2.444", "Ga 2.459", "Ga 2.460", "Ga 2.478"], "bond_angles_degrees": [107.5, 108.6, 108.7, 109.1, 110.9, 112.0], "iao_charge": -0.08}], "distances_between_its_neighbours_angstrom": [3.95, 3.99, 3.99, 4.0, 4.07, 4.09]}, "band_edges_eV": {"HSE06": {"GaAs": {"valence": 0.0, "conduction": 1.25}, "amorphous Al₂O₃": {"valence": -3.94, "conduction": 1.5}}, "HISS": {"GaAs": {"valence": 0.0, "conduction": 1.62}, "amorphous Al₂O₃": {"valence": -4.53, "conduction": 1.98}}, "TASK": {"GaAs": {"valence": 0.0, "conduction": 1.56}, "amorphous Al₂O₃": {"valence": -3.66, "conduction": 2.46}}, "r²SCAN": {"GaAs": {"valence": 0.0, "conduction": 0.85}, "amorphous Al₂O₃": {"valence": -3.31, "conduction": 1.06}}, "G₀W₀ from HSE06, in the bulk crystal, on HSE06's scale, with no like correction to the defect's levels": {"known_error": "G₀W₀'s edges aren't shown to be better than the hybrids'. It has no vertex terms or vibrations, its gap of Si is 1.41 eV, or 26% over the 1.12 measured at room temperature, and a start from r²SCAN made seven crystals' gaps 6 to 15% narrower.", "GaAs": {"valence": -0.58, "conduction": 0.91}}}, "lowest held charges as the Fermi level rises through the gap of GaAs": {"HSE06": ["+1", "−1", "−3"], "HISS": ["+3", "+1", "−3"], "TASK": ["+1", "−3"], "r²SCAN": ["+1", "−1", "−3"]}, "charge_transition_levels": [{"charges": "+3/+2", "eV": {"HSE06": 0.09, "HISS": 0.24, "TASK": -0.22, "r²SCAN": -0.17}, "against GaAs": {"in the gap": ["HSE06", "HISS"], "under the valence edge": ["TASK", "r²SCAN"]}, "in_HSE06": {"both_charges_can_be_the_lowest": false, "mass_weighted_distortion_angstrom_root_u": 5.9, "from the edges of GaAs, eV": {"over_valence": 0.09, "under_conduction": 1.16}, "from the edges of amorphous Al₂O₃, eV": {"over_valence": 4.02, "under_conduction": 1.41}, "at the fixed atoms of charge +3": {"vertical_level_eV": 0.48}, "eV in a cell of twice the area": 0.11}}, {"charges": "+3/+1", "eV": {"HSE06": -0.14, "HISS": 0.06, "TASK": -0.45, "r²SCAN": -0.35}, "against GaAs": {"under the valence edge": ["HSE06", "TASK", "r²SCAN"], "in the gap": ["HISS"]}, "in_HSE06": {"both_charges_can_be_the_lowest": true, "mass_weighted_distortion_angstrom_root_u": 14.8, "note": "The two charges differ in their bonds, so the distortion and any relaxation energy include that rebonding, which may have a barrier.", "from the edges of GaAs, eV": {"over_valence": -0.14, "under_conduction": 1.39}, "from the edges of amorphous Al₂O₃, eV": {"over_valence": 3.8, "under_conduction": 1.64}, "eV in a cell of twice the area": -0.13}}, {"charges": "+2/+1", "eV": {"HSE06": -0.37, "HISS": -0.12, "TASK": -0.69, "r²SCAN": -0.54}, "against GaAs": {"under the valence edge": ["HSE06", "HISS", "TASK", "r²SCAN"]}, "in_HSE06": {"both_charges_can_be_the_lowest": false, "mass_weighted_distortion_angstrom_root_u": 10.5, "note": "The two charges differ in their bonds, so the distortion and any relaxation energy include that rebonding, which may have a barrier.", "from the edges of GaAs, eV": {"over_valence": -0.37, "under_conduction": 1.62}, "from the edges of amorphous Al₂O₃, eV": {"over_valence": 3.57, "under_conduction": 1.87}, "at the fixed atoms of charge +2": {"vertical_level_eV": 0.41, "relaxation_energy_eV": 0.78}, "eV in a cell of twice the area": -0.37}}, {"charges": "+1/0", "eV": {"HSE06": 0.75, "HISS": 1.0, "TASK": 0.62, "r²SCAN": 0.48}, "against GaAs": {"in the gap": ["HSE06", "HISS", "TASK", "r²SCAN"]}, "in_HSE06": {"both_charges_can_be_the_lowest": false, "mass_weighted_distortion_angstrom_root_u": 6.0, "from the edges of GaAs, eV": {"over_valence": 0.75, "under_conduction": 0.49}, "from the edges of amorphous Al₂O₃, eV": {"over_valence": 4.69, "under_conduction": 0.74}, "at the fixed atoms of charge +1": {"vertical_level_eV": 1.14}, "at the fixed atoms of charge 0": {"vertical_level_eV": 0.34, "relaxation_energy_eV": 0.41}, "eV in a cell of twice the area": 0.82}}, {"charges": "+1/−1", "eV": {"HSE06": 0.7, "HISS": 0.96, "TASK": 0.63, "r²SCAN": 0.44}, "against GaAs": {"in the gap": ["HSE06", "HISS", "TASK", "r²SCAN"]}, "in_HSE06": {"both_charges_can_be_the_lowest": true, "mass_weighted_distortion_angstrom_root_u": 11.0, "note": "The two charges differ in their bonds, so the distortion and any relaxation energy include that rebonding, which may have a barrier.", "from the edges of GaAs, eV": {"over_valence": 0.7, "under_conduction": 0.55}, "from the edges of amorphous Al₂O₃, eV": {"over_valence": 4.64, "under_conduction": 0.8}, "eV in a cell of twice the area": 0.83}}, {"charges": "0/−1", "eV": {"HSE06": 0.65, "HISS": 0.93, "TASK": 0.64, "r²SCAN": 0.4}, "against GaAs": {"in the gap": ["HSE06", "HISS", "TASK", "r²SCAN"]}, "in_HSE06": {"both_charges_can_be_the_lowest": false, "note": "The two charges differ in their bonds, so the distortion and any relaxation energy include that rebonding, which may have a barrier.", "from the edges of GaAs, eV": {"over_valence": 0.65, "under_conduction": 0.6}, "from the edges of amorphous Al₂O₃, eV": {"over_valence": 4.58, "under_conduction": 0.85}, "at the fixed atoms of charge 0": {"vertical_level_eV": 1.06, "relaxation_energy_eV": 0.42}, "at the fixed atoms of charge −1": {"vertical_level_eV": 0.28, "relaxation_energy_eV": 0.37}, "eV in a cell of twice the area": 0.85}}, {"charges": "−1/−2", "eV": {"HSE06": 1.08, "HISS": 1.22, "TASK": 0.7, "r²SCAN": 0.65}, "against GaAs": {"in the gap": ["HSE06", "HISS", "TASK", "r²SCAN"]}, "in_HSE06": {"both_charges_can_be_the_lowest": false, "note": "The two charges differ in their bonds, so the distortion and any relaxation energy include that rebonding, which may have a barrier.", "from the edges of GaAs, eV": {"over_valence": 1.08, "under_conduction": 0.16}, "from the edges of amorphous Al₂O₃, eV": {"over_valence": 5.02, "under_conduction": 0.42}, "at the fixed atoms of charge −2": {"vertical_level_eV": 0.26, "relaxation_energy_eV": 0.82}, "eV in a cell of twice the area": 0.95}}, {"charges": "−1/−3", "eV": {"HSE06": 0.82, "HISS": 0.96, "TASK": 0.58, "r²SCAN": 0.5}, "against GaAs": {"in the gap": ["HSE06", "HISS", "TASK", "r²SCAN"]}, "in_HSE06": {"both_charges_can_be_the_lowest": true, "mass_weighted_distortion_angstrom_root_u": 14.8, "note": "The two charges differ in their bonds, so the distortion and any relaxation energy include that rebonding, which may have a barrier.", "from the edges of GaAs, eV": {"over_valence": 0.82, "under_conduction": 0.43}, "from the edges of amorphous Al₂O₃, eV": {"over_valence": 4.76, "under_conduction": 0.68}, "eV in a cell of twice the area": 0.85}}, {"charges": "−2/−3", "eV": {"HSE06": 0.55, "HISS": 0.7, "TASK": 0.46, "r²SCAN": 0.35}, "against GaAs": {"in the gap": ["HSE06", "HISS", "TASK", "r²SCAN"]}, "in_HSE06": {"both_charges_can_be_the_lowest": false, "from the edges of GaAs, eV": {"over_valence": 0.55, "under_conduction": 0.7}, "from the edges of amorphous Al₂O₃, eV": {"over_valence": 4.49, "under_conduction": 0.95}, "at the fixed atoms of charge −2": {"vertical_level_eV": 0.81, "relaxation_energy_eV": 0.26}, "at the fixed atoms of charge −3": {"vertical_level_eV": 0.44, "relaxation_energy_eV": 0.11}, "eV in a cell of twice the area": 0.74}}], "U = E(q+1) + E(q−1) − 2E(q), in eV, by q": {"+2": {"HSE06": -0.46, "HISS": -0.36, "TASK": -0.47, "r²SCAN": -0.37}, "+1": {"HSE06": 1.12, "HISS": 1.12, "TASK": 1.3, "r²SCAN": 1.02}, "0": {"HSE06": -0.11, "HISS": -0.07, "TASK": 0.03, "r²SCAN": -0.08}, "−1": {"HSE06": 0.44, "HISS": 0.29, "TASK": 0.06, "r²SCAN": 0.25}, "−2": {"HSE06": -0.53, "HISS": -0.52, "TASK": -0.24, "r²SCAN": -0.3}}, "charge_states": [{"charge": "+3", "formation_energy_eV": {"HSE06": 3.16, "HISS": 3.02, "r²SCAN": 3.87}, "in_HSE06": {"net_spin_moment_mu_B": 0, "atoms": [{"atom": "Ga79", "bonds_angstrom": {"As84": 2.374, "As87": 2.377, "As68": 2.382}, "bond_angles_degrees": [113.1, 117.8, 124.7], "iao_charge": 0.23, "iao_charge_in_the_clean_stack": 0.07}, {"atom": "Ga63", "bonds_angstrom": {"As52": 2.381, "As53": 2.383, "As66": 2.386}, "bond_angles_degrees": [117.1, 118.7, 119.7], "iao_charge": 0.25, "iao_charge_in_the_clean_stack": 0.08}, {"atom": "Ga64", "bonds_angstrom": {"As56": 2.39, "As55": 2.392, "As72": 2.393}, "bond_angles_degrees": [118.2, 118.8, 118.9], "iao_charge": 0.25, "iao_charge_in_the_clean_stack": 0.08}, {"atom": "Ga80", "bonds_angstrom": {"As85": 2.399, "As88": 2.413, "As70": 2.44}, "bond_angles_degrees": [118.3, 118.5, 119.3], "iao_charge": 0.25, "iao_charge_in_the_clean_stack": 0.09}], "distances_across_the_defect_angstrom": {"Ga79–Ga64": 4.82, "Ga63–Ga64": 4.86, "Ga79–Ga80": 4.88, "Ga79–Ga63": 4.92, "Ga63–Ga80": 5.0, "Ga64–Ga80": 5.0}, "largest_move_of_a_host_atom_angstrom": {"within 5 Å": 0.58, "beyond": 0.16}, "localised_orbitals": [{"eV": 0.47, "spin": "both", "filling": 0.0, "share_on_the_near_atoms": 0.69, "largest_shares": {"Ga80": 0.14, "Ga79": 0.14, "Ga64": 0.13, "Ga63": 0.11}}, {"eV": 1.11, "spin": "both", "filling": 0.0, "share_on_the_near_atoms": 0.4, "largest_shares": {"Ga64": 0.14, "Ga63": 0.12, "Ga57": 0.04, "Ga58": 0.04}}, {"eV": 1.27, "spin": "both", "filling": 0.0, "share_on_the_near_atoms": 0.36, "largest_shares": {"Ga63": 0.07, "Ga80": 0.07, "Ga92": 0.04, "Ga64": 0.03}}], "included_correction_for_periodic_images_eV": 0.42, "near_atoms_angstrom": {"Ga79": [-1.68, 1.84, 1.64], "Ga80": [1.68, -1.69, 1.84], "Ga63": [-1.76, -1.67, -1.79], "Ga64": [1.7, 1.75, -1.79], "As84": [-2.75, 0.04, 2.75], "As70": [2.76, -2.77, -0.06], "As72": [2.8, 2.84, 0.03], "As66": [-2.88, -2.81, -0.02], "As53": [0.0, -2.85, -2.9], "As56": [2.84, -0.01, -2.93], "As68": [-2.87, 2.93, -0.11], "As87": [0.03, 2.86, 2.95], "As52": [-2.89, 0.08, -2.92], "As55": [-0.05, 2.9, -2.94], "As85": [-0.07, -2.88, 2.98], "As88": [2.87, 0.05, 3.0], "Ga77": [-1.38, -4.18, 1.35]}}, "change of HSE06's formation energy in a cell of twice the area, eV": 0.0}, {"charge": "+2", "formation_energy_eV": {"HSE06": 3.25, "HISS": 3.26, "r²SCAN": 3.7}, "in_HSE06": {"net_spin_moment_mu_B": 1, "atoms": [{"atom": "Ga79", "bonds_angstrom": {"As84": 2.435, "As87": 2.436, "As68": 2.444}, "bond_angles_degrees": [104.4, 108.2, 113.2], "iao_charge": 0.01, "iao_charge_in_the_clean_stack": 0.07}, {"atom": "Ga63", "bonds_angstrom": {"As66": 2.389, "As52": 2.39, "As53": 2.395}, "bond_angles_degrees": [115.6, 118.0, 118.1], "iao_charge": 0.21, "iao_charge_in_the_clean_stack": 0.08}, {"atom": "Ga64", "bonds_angstrom": {"As72": 2.396, "As55": 2.402, "As56": 2.409}, "bond_angles_degrees": [116.0, 116.6, 118.1], "iao_charge": 0.2, "iao_charge_in_the_clean_stack": 0.08}, {"atom": "Ga80", "bonds_angstrom": {"As85": 2.412, "As88": 2.42, "As70": 2.45}, "bond_angles_degrees": [116.4, 116.7, 117.9], "iao_charge": 0.19, "iao_charge_in_the_clean_stack": 0.09}], "distances_across_the_defect_angstrom": {"Ga79–Ga64": 4.19, "Ga79–Ga80": 4.28, "Ga79–Ga63": 4.34, "Ga63–Ga64": 4.66, "Ga64–Ga80": 4.75, "Ga63–Ga80": 4.78}, "largest_move_of_a_host_atom_angstrom": {"within 5 Å": 0.43, "beyond": 0.14}, "hirshfeld_spins": {"Ga79": 0.34, "Ga80": 0.09, "Ga64": 0.08, "Ga63": 0.06}, "hyperfine_couplings_MHz": [{"atom": "Ga79", "isotope": "Ga-69", "isotropic": 725.7, "principal_values": [658.1, 659.0, 859.9]}, {"atom": "Ga80", "isotope": "Ga-69", "isotropic": 33.3, "principal_values": [18.6, 18.7, 62.5]}, {"atom": "As87", "isotope": "As-75", "isotropic": 26.5, "principal_values": [11.7, 15.3, 52.6]}, {"atom": "As84", "isotope": "As-75", "isotropic": 25.9, "principal_values": [12.9, 15.9, 49.1]}], "localised_orbitals": [{"eV": -0.45, "spin": "up", "filling": 1.0, "share_on_the_near_atoms": 0.64, "largest_shares": {"Ga79": 0.26, "Ga80": 0.07, "Ga64": 0.07, "As6": 0.05}}, {"eV": 0.39, "spin": "down", "filling": 0.0, "share_on_the_near_atoms": 0.72, "largest_shares": {"Ga79": 0.22, "Ga80": 0.12, "Ga64": 0.11, "Ga63": 0.08}}, {"eV": 1.1, "spin": "up", "filling": 0.0, "share_on_the_near_atoms": 0.45, "largest_shares": {"Ga64": 0.19, "Ga63": 0.09, "Ga57": 0.03, "Ga46": 0.03}}, {"eV": 1.22, "spin": "up", "filling": 0.0, "share_on_the_near_atoms": 0.6, "largest_shares": {"Ga63": 0.17, "Ga79": 0.11, "Ga64": 0.08, "Ga80": 0.05}}], "included_correction_for_periodic_images_eV": 0.18, "near_atoms_angstrom": {"Ga79": [-1.34, 1.5, 1.32], "Ga64": [1.59, 1.68, -1.66], "Ga80": [1.58, -1.6, 1.77], "Ga63": [-1.7, -1.6, -1.7], "As84": [-2.72, 0.07, 2.73], "As70": [2.75, -2.76, -0.04], "As72": [2.8, 2.85, 0.04], "As66": [-2.88, -2.81, 0.0], "As68": [-2.82, 2.87, -0.06], "As87": [-0.01, 2.8, 2.9], "As53": [-0.01, -2.83, -2.86], "As56": [2.81, 0.0, -2.89], "As52": [-2.9, 0.08, -2.9], "As55": [-0.06, 2.89, -2.91], "As88": [2.86, 0.05, 3.0], "As85": [-0.07, -2.87, 2.99], "Ga77": [-1.37, -4.19, 1.36]}}, "change of HSE06's formation energy in a cell of twice the area, eV": 0.03}, {"charge": "+1", "formation_energy_eV": {"HSE06": 2.88, "HISS": 3.14, "r²SCAN": 3.16}, "in_HSE06": {"net_spin_moment_mu_B": 0, "atoms": [{"atom": "Ga79", "bonds_angstrom": {"As87": 2.502, "As68": 2.505, "As84": 2.583, "Ga64": 2.845}, "bond_angles_degrees": [92.2, 95.6, 102.9, 105.7, 105.9, 149.3], "iao_charge": -0.02, "iao_charge_in_the_clean_stack": 0.07}, {"atom": "Ga63", "bonds_angstrom": {"As66": 2.388, "As53": 2.388, "As52": 2.389}, "bond_angles_degrees": [115.2, 118.4, 119.6], "iao_charge": 0.23, "iao_charge_in_the_clean_stack": 0.08}, {"atom": "Ga64", "bonds_angstrom": {"As72": 2.478, "As55": 2.499, "As56": 2.606, "Ga79": 2.845}, "bond_angles_degrees": [97.6, 97.8, 99.5, 101.1, 106.5, 149.7], "iao_charge": 0.01, "iao_charge_in_the_clean_stack": 0.08}, {"atom": "Ga80", "bonds_angstrom": {"As85": 2.409, "As88": 2.42, "As70": 2.434}, "bond_angles_degrees": [116.5, 118.1, 118.7], "iao_charge": 0.22, "iao_charge_in_the_clean_stack": 0.09}], "distances_across_the_defect_angstrom": {"Ga79–Ga64": 2.85, "Ga79–Ga63": 4.14, "Ga79–Ga80": 4.14, "Ga63–Ga64": 4.16, "Ga64–Ga80": 4.26, "Ga63–Ga80": 4.91}, "new_bonds_angstrom": {"Ga64–Ga79": 2.85}, "largest_move_of_a_host_atom_angstrom": {"within 5 Å": 0.6, "beyond": 0.43}, "localised_orbitals": [{"eV": 1.14, "spin": "both", "filling": 0.0, "share_on_the_near_atoms": 0.49, "largest_shares": {"Ga63": 0.12, "Ga64": 0.08, "Ga80": 0.06, "Ga79": 0.06}}, {"eV": 1.37, "spin": "both", "filling": 0.0, "share_on_the_near_atoms": 0.45, "largest_shares": {"Ga63": 0.12, "Ga64": 0.07, "Ga79": 0.07, "Ga80": 0.03}}, {"eV": 1.55, "spin": "both", "filling": 0.0, "share_on_the_near_atoms": 0.47, "largest_shares": {"Ga80": 0.21, "Ga63": 0.06, "Ga91": 0.04, "As98": 0.04}}], "included_correction_for_periodic_images_eV": 0.05, "near_atoms_angstrom": {"Ga79": [-0.96, 1.43, 0.94], "Ga64": [1.03, 1.41, -1.09], "Ga63": [-1.73, -1.63, -1.73], "Ga80": [1.67, -1.65, 1.8], "As84": [-2.52, 0.12, 2.54], "As56": [2.61, 0.08, -2.67], "As72": [2.75, 2.81, 0.02], "As70": [2.78, -2.8, -0.04], "As87": [0.0, 2.76, 2.83], "As68": [-2.77, 2.85, -0.05], "As55": [-0.05, 2.85, -2.83], "As66": [-2.87, -2.84, -0.01], "As53": [-0.02, -2.86, -2.86], "As52": [-2.92, 0.08, -2.9], "As85": [-0.02, -2.9, 2.98], "As88": [2.91, 0.05, 3.0], "Ga77": [-1.34, -4.2, 1.34]}}, "change of HSE06's formation energy in a cell of twice the area, eV": 0.03, "higher_forms_without_the_electronic_search": {"HSE06": [{"eV_higher": 0.11, "net_spin_moment_mu_B": 0}], "r²SCAN": [{"eV_higher": 0.1, "net_spin_moment_mu_B": 0}, {"eV_higher": 0.22, "net_spin_moment_mu_B": 0}]}}, {"charge": "0", "formation_energy_eV": {"HSE06": 3.64, "HISS": 4.14, "r²SCAN": 3.64}, "in_HSE06": {"net_spin_moment_mu_B": 1, "atoms": [{"atom": "Ga79", "bonds_angstrom": {"As68": 2.516, "As87": 2.561, "As84": 2.619, "Ga64": 2.796}, "bond_angles_degrees": [88.9, 94.4, 102.5, 104.2, 104.5, 153.8], "iao_charge": -0.01, "iao_charge_in_the_clean_stack": 0.07}, {"atom": "Ga63", "bonds_angstrom": {"As66": 2.452, "As52": 2.474, "As53": 2.489}, "bond_angles_degrees": [103.4, 106.2, 107.7], "iao_charge": -0.01, "iao_charge_in_the_clean_stack": 0.08}, {"atom": "Ga64", "bonds_angstrom": {"As72": 2.475, "As55": 2.497, "As56": 2.598, "Ga79": 2.796}, "bond_angles_degrees": [98.4, 98.7, 100.6, 101.6, 107.8, 146.3], "iao_charge": 0.02, "iao_charge_in_the_clean_stack": 0.08}, {"atom": "Ga80", "bonds_angstrom": {"As85": 2.414, "As88": 2.427, "As70": 2.431}, "bond_angles_degrees": [117.2, 117.4, 118.5], "iao_charge": 0.23, "iao_charge_in_the_clean_stack": 0.09}], "distances_across_the_defect_angstrom": {"Ga79–Ga64": 2.8, "Ga79–Ga63": 3.41, "Ga63–Ga64": 3.67, "Ga79–Ga80": 4.1, "Ga64–Ga80": 4.3, "Ga63–Ga80": 4.39}, "new_bonds_angstrom": {"Ga64–Ga79": 2.8}, "largest_move_of_a_host_atom_angstrom": {"within 5 Å": 0.7, "beyond": 0.39}, "hirshfeld_spins": {"Ga63": 0.34, "Ga64": 0.08, "As66": 0.06, "As52": 0.05}, "hyperfine_couplings_MHz": [{"atom": "Ga63", "isotope": "Ga-69", "isotropic": 1858.1, "principal_values": [1791.1, 1792.6, 1990.7]}, {"atom": "Ga64", "isotope": "Ga-69", "isotropic": 613.5, "principal_values": [599.2, 604.7, 636.6]}, {"atom": "As66", "isotope": "As-75", "isotropic": 156.0, "principal_values": [140.0, 146.2, 181.8]}, {"atom": "As52", "isotope": "As-75", "isotropic": 100.5, "principal_values": [84.3, 87.6, 129.7]}], "localised_orbitals": [{"eV": 0.36, "spin": "up", "filling": 1.0, "share_on_the_near_atoms": 0.65, "largest_shares": {"Ga63": 0.27, "Ga64": 0.07, "As66": 0.05, "Ga79": 0.05}}, {"eV": 1.11, "spin": "down", "filling": 0.0, "share_on_the_near_atoms": 0.54, "largest_shares": {"Ga63": 0.19, "Ga64": 0.08, "Ga79": 0.05, "As66": 0.04}}, {"eV": 1.57, "spin": "down", "filling": 0.0, "share_on_the_near_atoms": 0.4, "largest_shares": {"Ga64": 0.07, "Ga79": 0.07, "Ga63": 0.06, "Ga80": 0.04}}, {"eV": 1.64, "spin": "up", "filling": 0.0, "share_on_the_near_atoms": 0.47, "largest_shares": {"Ga80": 0.23, "Ga79": 0.04, "Ga91": 0.04}}], "included_correction_for_periodic_images_eV": -0.01, "near_atoms_angstrom": {"Ga79": [-0.95, 1.34, 0.84], "Ga64": [1.05, 1.44, -1.11], "Ga63": [-1.42, -1.27, -1.32], "Ga80": [1.65, -1.69, 1.79], "As84": [-2.53, 0.1, 2.53], "As56": [2.62, 0.07, -2.68], "As87": [-0.02, 2.72, 2.79], "As53": [-0.08, -2.79, -2.78], "As68": [-2.77, 2.82, -0.07], "As72": [2.77, 2.82, 0.02], "As70": [2.78, -2.82, -0.04], "As66": [-2.84, -2.8, -0.05], "As55": [-0.06, 2.85, -2.84], "As52": [-2.88, 0.03, -2.84], "As88": [2.9, 0.02, 2.98], "As85": [-0.03, -2.93, 2.99], "Ga77": [-1.38, -4.2, 1.32]}}, "change of HSE06's formation energy in a cell of twice the area, eV": 0.09, "higher_forms_without_the_electronic_search": {"r²SCAN": [{"eV_higher": 0.13, "net_spin_moment_mu_B": 1, "new_bonds_angstrom": {"Ga64–Ga79": 2.83}}]}}, {"charge": "−1", "formation_energy_eV": {"HSE06": 4.28, "HISS": 5.07, "r²SCAN": 4.04}, "in_HSE06": {"net_spin_moment_mu_B": 0, "atoms": [{"atom": "Ga79", "bonds_angstrom": {"As68": 2.58, "Ga63": 2.615, "Ga64": 2.643, "As84": 2.782}, "bond_angles_degrees": [87.8, 91.6, 95.7, 106.5, 108.2, 161.0], "iao_charge": -0.03, "iao_charge_in_the_clean_stack": 0.07}, {"atom": "Ga63", "bonds_angstrom": {"As66": 2.442, "As52": 2.501, "As53": 2.57, "Ga79": 2.615}, "bond_angles_degrees": [98.2, 99.7, 99.8, 109.1, 113.5, 134.2], "iao_charge": -0.03, "iao_charge_in_the_clean_stack": 0.08}, {"atom": "Ga64", "bonds_angstrom": {"As72": 2.444, "As55": 2.516, "As56": 2.591, "Ga79": 2.643}, "bond_angles_degrees": [98.0, 98.0, 101.1, 109.7, 114.5, 132.9], "iao_charge": -0.02, "iao_charge_in_the_clean_stack": 0.08}, {"atom": "Ga80", "bonds_angstrom": {"As85": 2.422, "As88": 2.426, "As70": 2.438}, "bond_angles_degrees": [117.4, 117.7, 119.3], "iao_charge": 0.23, "iao_charge_in_the_clean_stack": 0.09}, {"atom": "As87", "bonds_angstrom": {"Ga78": 2.471, "Ga96": 2.471, "Ga93": 2.484}, "bond_angles_degrees": [97.7, 101.7, 101.8], "iao_charge": -0.14, "iao_charge_in_the_clean_stack": -0.08}], "distances_across_the_defect_angstrom": {"Ga79–Ga63": 2.62, "Ga79–Ga64": 2.64, "Ga63–Ga64": 3.77, "Ga79–Ga80": 3.99, "Ga64–Ga80": 4.38, "Ga63–Ga80": 4.4}, "new_bonds_angstrom": {"Ga63–Ga79": 2.62, "Ga64–Ga79": 2.64}, "broken_bonds_angstrom": {"Ga79–As87": 3.0}, "largest_move_of_a_host_atom_angstrom": {"within 5 Å": 1.22, "beyond": 0.29}, "localised_orbitals": [{"eV": 0.3, "spin": "both", "filling": 1.0, "share_on_the_near_atoms": 0.63, "largest_shares": {"Ga63": 0.13, "Ga64": 0.12, "Ga79": 0.1, "As87": 0.06}}, {"eV": 1.66, "spin": "both", "filling": 0.0, "share_on_the_near_atoms": 0.49, "largest_shares": {"Ga80": 0.16, "Ga79": 0.08, "Ga64": 0.04, "Ga63": 0.04}}], "included_correction_for_periodic_images_eV": 0.02, "near_atoms_angstrom": {"Ga79": [-0.96, 0.9, 0.37], "Ga64": [1.15, 1.49, -1.1], "Ga63": [-1.52, -1.17, -1.14], "Ga80": [1.68, -1.72, 1.83], "As84": [-2.52, 0.09, 2.53], "As87": [-0.11, 2.59, 2.7], "As56": [2.65, 0.09, -2.68], "As53": [-0.13, -2.69, -2.67], "As68": [-2.72, 2.73, -0.09], "As70": [2.8, -2.84, -0.03], "As72": [2.82, 2.86, 0.04], "As55": [-0.02, 2.86, -2.85], "As66": [-2.89, -2.85, -0.02], "As52": [-2.91, 0.01, -2.85], "As88": [2.9, 0.02, 3.0], "As85": [-0.04, -2.96, 3.0], "Ga77": [-1.39, -4.23, 1.33], "Ga78": [1.41, 4.18, 1.56], "Ga96": [1.4, 1.54, 4.35], "Ga93": [-1.32, 4.24, 4.1]}}, "change of HSE06's formation energy in a cell of twice the area, eV": 0.29, "higher_forms_without_the_electronic_search": {"r²SCAN": [{"eV_higher": 0.11, "net_spin_moment_mu_B": 0, "new_bonds_angstrom": {"Ga64–Ga79": 2.76}}, {"eV_higher": 0.2, "net_spin_moment_mu_B": 0, "new_bonds_angstrom": {"Ga63–Ga64": 2.8}}, {"eV_higher": 0.26, "net_spin_moment_mu_B": 0, "new_bonds_angstrom": {"Ga64–Ga79": 2.66, "Ga79–Ga80": 2.61}, "broken_bonds_angstrom": {"As68–Ga79": 3.13, "Al180–O194": 2.68, "O215–Al223": 2.58}}, {"eV_higher": 0.3, "net_spin_moment_mu_B": 0, "new_bonds_angstrom": {"Ga63–Ga79": 2.77}}]}}, {"charge": "−2", "formation_energy_eV": {"HSE06": 5.36, "HISS": 6.29, "r²SCAN": 4.69}, "in_HSE06": {"net_spin_moment_mu_B": 1, "atoms": [{"atom": "Ga79", "bonds_angstrom": {"Ga63": 2.469, "Ga64": 2.482, "Ga80": 2.634}, "bond_angles_degrees": [108.3, 108.8, 110.5], "iao_charge": 0.0, "iao_charge_in_the_clean_stack": 0.07}, {"atom": "Ga63", "bonds_angstrom": {"As66": 2.414, "Ga79": 2.469, "As52": 2.473, "As53": 2.503}, "bond_angles_degrees": [106.3, 106.9, 109.5, 109.9, 111.8, 112.1], "iao_charge": -0.02, "iao_charge_in_the_clean_stack": 0.08}, {"atom": "Ga64", "bonds_angstrom": {"As72": 2.42, "Ga79": 2.482, "As55": 2.484, "As56": 2.516}, "bond_angles_degrees": [104.9, 107.6, 110.0, 110.2, 111.7, 112.2], "iao_charge": -0.02, "iao_charge_in_the_clean_stack": 0.08}, {"atom": "Ga80", "bonds_angstrom": {"As88": 2.465, "As85": 2.466, "As70": 2.529, "Ga79": 2.634}, "bond_angles_degrees": [103.4, 109.2, 109.6, 110.1, 110.2, 113.8], "iao_charge": 0.04, "iao_charge_in_the_clean_stack": 0.09}, {"atom": "As68", "bonds_angstrom": {"Ga61": 2.431, "Ga60": 2.434, "Ga74": 2.467}, "bond_angles_degrees": [101.6, 102.0, 106.5], "iao_charge": -0.14, "iao_charge_in_the_clean_stack": -0.08}, {"atom": "As84", "bonds_angstrom": {"Ga95": 2.446, "Ga92": 2.46, "Ga76": 2.494}, "bond_angles_degrees": [96.8, 97.8, 98.0], "iao_charge": -0.14, "iao_charge_in_the_clean_stack": -0.09}, {"atom": "As87", "bonds_angstrom": {"Ga93": 2.468, "Ga96": 2.468, "Ga78": 2.47}, "bond_angles_degrees": [96.5, 100.1, 102.0], "iao_charge": -0.17, "iao_charge_in_the_clean_stack": -0.08}, {"atom": "Al180", "bonds_angstrom": {"O196": 1.908, "O225": 1.923, "O215": 1.946, "O202": 2.147, "As6": 2.488}, "iao_charge": 1.1, "iao_charge_in_the_clean_stack": 1.12}], "distances_across_the_defect_angstrom": {"Ga79–Ga63": 2.47, "Ga79–Ga64": 2.48, "Ga79–Ga80": 2.63, "Ga63–Ga64": 4.07, "Ga64–Ga80": 4.15, "Ga63–Ga80": 4.15}, "new_bonds_angstrom": {"Ga63–Ga79": 2.47, "Ga64–Ga79": 2.48, "Ga79–Ga80": 2.63}, "broken_bonds_angstrom": {"As68–Ga79": 3.58, "Ga79–As84": 3.41, "Ga79–As87": 3.58, "Al180–O194": 2.68, "O215–Al223": 2.55}, "largest_move_of_a_host_atom_angstrom": {"within 5 Å": 2.22, "beyond": 0.33}, "hirshfeld_spins": {"Ga79": 0.18, "Ga80": 0.15, "As68": 0.08, "Ga63": 0.04}, "hyperfine_couplings_MHz": [{"atom": "Ga80", "isotope": "Ga-69", "isotropic": 230.8, "principal_values": [179.4, 180.1, 332.9]}, {"atom": "As68", "isotope": "As-75", "isotropic": 160.3, "principal_values": [130.3, 131.2, 219.3]}, {"atom": "Ga79", "isotope": "Ga-69", "isotropic": -142.8, "principal_values": [-205.8, -205.1, -17.4]}, {"atom": "Ga63", "isotope": "Ga-69", "isotropic": 114.0, "principal_values": [99.8, 101.5, 140.7]}], "localised_orbitals": [{"eV": 0.09, "spin": "up", "filling": 1.0, "share_on_the_near_atoms": 0.55, "largest_shares": {"As87": 0.1, "Ga79": 0.1, "As84": 0.09, "Ga64": 0.08}}, {"eV": 0.17, "spin": "down", "filling": 1.0, "share_on_the_near_atoms": 0.56, "largest_shares": {"As87": 0.11, "Ga79": 0.1, "Ga64": 0.08, "As84": 0.07}}, {"eV": 0.31, "spin": "up", "filling": 1.0, "share_on_the_near_atoms": 0.56, "largest_shares": {"As68": 0.12, "Ga79": 0.09, "Ga80": 0.07, "As87": 0.06}}, {"eV": 0.83, "spin": "down", "filling": 0.0, "share_on_the_near_atoms": 0.66, "largest_shares": {"Ga79": 0.16, "Ga80": 0.14, "As68": 0.06, "Ga63": 0.04}}, {"eV": 2.07, "spin": "up", "filling": 0.0, "share_on_the_near_atoms": 0.35, "largest_shares": {"Ga79": 0.16, "As97": 0.03, "Ga92": 0.03, "Ga64": 0.03}}], "included_correction_for_periodic_images_eV": 0.09, "near_atoms_angstrom": {"Ga79": [-0.17, 0.1, 0.14], "Ga64": [1.32, 1.51, -1.27], "Ga63": [-1.56, -1.36, -1.28], "Ga80": [1.34, -1.41, 1.68], "As84": [-2.55, 0.13, 2.57], "As87": [-0.17, 2.57, 2.72], "As68": [-2.66, 2.67, 0.08], "As70": [2.71, -2.76, 0.04], "As56": [2.74, 0.06, -2.76], "As53": [-0.11, -2.79, -2.73], "As72": [2.81, 2.87, 0.06], "As55": [-0.04, 2.88, -2.83], "As52": [-2.92, 0.03, -2.81], "As66": [-2.93, -2.86, 0.03], "As88": [2.85, 0.0, 3.02], "As85": [-0.07, -2.92, 3.03], "Ga77": [-1.4, -4.21, 1.39], "Ga78": [1.35, 4.16, 1.59], "Ga60": [-4.25, 1.48, -1.32], "Ga61": [-1.5, 4.24, -1.36], "Ga76": [-4.23, -1.4, 1.54], "Ga95": [-1.66, -1.43, 4.23], "Ga96": [1.39, 1.56, 4.34], "Ga92": [-4.11, 1.34, 4.04], "Ga74": [-4.15, 4.15, 1.37], "Ga93": [-1.34, 4.24, 4.11], "As6": [2.48, -3.26, -11.54], "Al180": [3.55, -2.81, -13.74], "O202": [1.49, -2.39, -14.19], "O215": [3.55, -0.94, -14.27], "O196": [5.42, -2.5, -13.93], "O225": [4.12, -4.55, -14.33]}}, "change of HSE06's formation energy in a cell of twice the area, eV": 0.16, "higher_forms_without_the_electronic_search": {"r²SCAN": [{"eV_higher": 0.39, "net_spin_moment_mu_B": 1, "new_bonds_angstrom": {"Ga63–Ga64": 2.42, "Ga64–Ga79": 2.47, "Ga64–Ga80": 2.48}, "broken_bonds_angstrom": {"As55–Ga64": 3.88, "As56–Ga64": 3.82, "Ga64–As72": 3.75}}]}}, {"charge": "−3", "formation_energy_eV": {"HSE06": 5.92, "HISS": 6.99, "r²SCAN": 5.04}, "in_HSE06": {"net_spin_moment_mu_B": 0, "atoms": [{"atom": "Ga79", "bonds_angstrom": {"Ga63": 2.424, "Ga64": 2.435, "Ga80": 2.436}, "bond_angles_degrees": [109.5, 116.2, 116.6], "iao_charge": -0.04, "iao_charge_in_the_clean_stack": 0.07}, {"atom": "Ga63", "bonds_angstrom": {"Ga79": 2.424, "As66": 2.439, "As52": 2.467, "As53": 2.512}, "bond_angles_degrees": [105.4, 105.7, 107.3, 110.6, 111.5, 115.6], "iao_charge": -0.03, "iao_charge_in_the_clean_stack": 0.08}, {"atom": "Ga64", "bonds_angstrom": {"Ga79": 2.435, "As72": 2.443, "As55": 2.478, "As56": 2.515}, "bond_angles_degrees": [106.4, 106.4, 106.6, 110.6, 110.8, 115.4], "iao_charge": -0.03, "iao_charge_in_the_clean_stack": 0.08}, {"atom": "Ga80", "bonds_angstrom": {"Ga79": 2.436, "As88": 2.473, "As85": 2.481, "As70": 2.584}, "bond_angles_degrees": [98.3, 106.4, 106.7, 113.1, 115.0, 115.4], "iao_charge": -0.01, "iao_charge_in_the_clean_stack": 0.09}, {"atom": "As68", "bonds_angstrom": {"Ga61": 2.427, "Ga60": 2.428, "Ga74": 2.452}, "bond_angles_degrees": [100.8, 101.3, 105.6], "iao_charge": -0.17, "iao_charge_in_the_clean_stack": -0.08}, {"atom": "As84", "bonds_angstrom": {"Ga92": 2.443, "Ga95": 2.445, "Ga76": 2.495}, "bond_angles_degrees": [98.0, 98.1, 99.5], "iao_charge": -0.15, "iao_charge_in_the_clean_stack": -0.09}, {"atom": "As87", "bonds_angstrom": {"Ga93": 2.458, "Ga96": 2.469, "Ga78": 2.477}, "bond_angles_degrees": [96.2, 99.4, 102.4], "iao_charge": -0.17, "iao_charge_in_the_clean_stack": -0.08}, {"atom": "Al180", "bonds_angstrom": {"O196": 1.907, "O225": 1.922, "O215": 1.939, "O202": 2.17, "As6": 2.48}, "iao_charge": 1.1, "iao_charge_in_the_clean_stack": 1.12}], "distances_across_the_defect_angstrom": {"Ga79–Ga63": 2.42, "Ga79–Ga64": 2.43, "Ga79–Ga80": 2.44, "Ga63–Ga64": 3.97, "Ga64–Ga80": 4.14, "Ga63–Ga80": 4.14}, "new_bonds_angstrom": {"Ga63–Ga79": 2.42, "Ga64–Ga79": 2.43, "Ga79–Ga80": 2.44}, "broken_bonds_angstrom": {"As68–Ga79": 3.82, "Ga79–As84": 3.66, "Ga79–As87": 3.73, "Al180–O194": 2.72, "O215–Al223": 2.59}, "largest_move_of_a_host_atom_angstrom": {"within 5 Å": 2.45, "beyond": 0.35}, "localised_orbitals": [{"eV": 0.29, "spin": "both", "filling": 1.0, "share_on_the_near_atoms": 0.58, "largest_shares": {"Ga79": 0.12, "Ga64": 0.1, "Ga63": 0.07, "As84": 0.07}}, {"eV": 0.51, "spin": "both", "filling": 1.0, "share_on_the_near_atoms": 0.56, "largest_shares": {"As68": 0.13, "Ga79": 0.09, "Ga80": 0.07, "As87": 0.07}}], "included_correction_for_periodic_images_eV": 0.21, "near_atoms_angstrom": {"Ga79": [0.01, -0.07, 0.08], "Ga64": [1.29, 1.47, -1.31], "Ga63": [-1.53, -1.32, -1.31], "Ga80": [1.28, -1.34, 1.72], "As84": [-2.59, 0.13, 2.64], "As87": [-0.19, 2.55, 2.73], "As68": [-2.66, 2.65, 0.11], "As70": [2.7, -2.76, 0.09], "As56": [2.76, 0.05, -2.78], "As53": [-0.11, -2.8, -2.75], "As72": [2.79, 2.84, 0.06], "As55": [-0.05, 2.89, -2.83], "As66": [-2.91, -2.83, 0.02], "As52": [-2.94, 0.03, -2.82], "As88": [2.88, -0.03, 3.08], "As85": [-0.05, -2.94, 3.07], "Ga78": [1.33, 4.15, 1.6], "Ga77": [-1.4, -4.2, 1.41], "Ga60": [-4.25, 1.5, -1.31], "Ga61": [-1.52, 4.23, -1.34], "Ga76": [-4.23, -1.4, 1.55], "Ga95": [-1.67, -1.46, 4.26], "Ga96": [1.4, 1.55, 4.33], "Ga92": [-4.15, 1.33, 4.1], "Ga74": [-4.15, 4.14, 1.36], "Ga93": [-1.34, 4.23, 4.11], "As6": [2.48, -3.27, -11.53], "Al180": [3.56, -2.81, -13.72], "O202": [1.49, -2.39, -14.19], "O215": [3.56, -0.94, -14.26], "O196": [5.43, -2.5, -13.93], "O225": [4.13, -4.54, -14.33]}}, "change of HSE06's formation energy in a cell of twice the area, eV": 0.35, "higher_forms_without_the_electronic_search": {"r²SCAN": [{"eV_higher": 0.56, "net_spin_moment_mu_B": 0, "new_bonds_angstrom": {"Ga63–Ga64": 2.41, "Ga64–Ga79": 2.39, "Ga64–Ga80": 2.41}, "broken_bonds_angstrom": {"As55–Ga64": 3.96, "As56–Ga64": 3.9, "Ga64–As72": 3.79, "Al180–O194": 2.77, "O215–Al223": 2.6}}]}}], "to_add_to_HSE06's_formation_energies_eV": {"with As from GaAs that is in equilibrium with the element Ga": -0.93}, "charges_tried_and_not_held": {"r²SCAN": {"−4": "the charge or a change of bonds went elsewhere in the stack"}}, "agreement_of_the_functionals": {"formation_energies_of_one_sign": "7 of 7"}, "levels_in_a_second_code_eV": {"about": "Single points in VASP 6.6.1, at 600 eV in r²SCAN and 450 eV in HSE06, on the same structures, in the lowest of the spins tried and with no test of where the charge lies, with the same correction, and lined up with our DFT code's band edges by the middle of the clean cell's gap.", "r²SCAN": {"+3/+2": -0.17, "+3/+1": -0.36, "+2/+1": -0.55, "+1/0": 0.48, "+1/−1": 0.45, "0/−1": 0.41, "−1/−2": 0.66, "−1/−3": 0.51, "−2/−3": 0.36}}, "run_times": ["r²SCAN relaxation in our DFT code, 59 runs (241 to 242 atoms): 116 to 2,506 s each on 16 vCPUs (AMD EPYC, Intel Xeon, Intel Xeon 6975P-C).", "search of the defect's forms with the learned potential PET-MAD, 2 runs (241 atoms): 304 to 394 s each on 16 vCPUs (AMD EPYC).", "r²SCAN single point with a search for lower states in our DFT code, 8 runs (241 to 242 atoms): 100 to 287 s each on 32 vCPUs (AMD EPYC, Intel Xeon).", "r²SCAN rough single points on the proposed forms in our DFT code, 8 runs (241 atoms): 150 to 242 s each on 16 vCPUs (AMD EPYC, Intel Xeon, Intel Xeon 6975P-C).", "relaxations with a learned potential, and not DFT, 14 runs (241 atoms): 6 to 17 s each on one shared H100.", "HSE06 relaxation in our DFT code, 2 runs (242 to 484 atoms): 32 to 51 s each on one H200.", "HSE06 single point with a search for lower states in our DFT code (242 atoms): 48 s on one H200.", "HSE06 relaxation in our DFT code, 12 runs (241 atoms): 333 to 2,823 s each on 32 vCPUs (AMD EPYC, Intel Xeon).", "HSE06 single point with a search for lower states in our DFT code, 17 runs (241 atoms): 791 to 2,909 s each on 32 vCPUs (AMD EPYC, Intel Xeon).", "HISS single point with a search for lower states in our DFT code, 7 runs (241 atoms): 890 to 5,316 s each on 32 vCPUs (AMD EPYC, Intel Xeon).", "HISS single point with a search for lower states in our DFT code (242 atoms): 74 s on one H200.", "TASK single point with a search for lower states in our DFT code, 8 runs (241 to 242 atoms): 99 to 318 s each on 32 vCPUs (AMD EPYC, Intel Xeon).", "HSE06 relaxation in our DFT code, 7 runs (483 atoms): 50 to 243 s each on one H100."]}